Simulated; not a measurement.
{"formula": "C8H16N6S2", "space_group": "C2/c", "property": "relaxed structure and formation energy", "method": {"name": "r²SCAN+rVV10", "program": "dft", "known_error": "On molecular and organic crystals with hydrogen in our tests, none with a Hubbard U, it put 14 formation energies 0.1 eV per atom below their measured enthalpies, and made volumes 5% too small, on average. Its competing phases and elements may have used any of our builds. Put on one zero, their energies agreed within 0.13 meV per atom in nine of ten, but about one magnetic run in fifty ended in another state."}, "notes": ["The hull is built from a list of measured and predicted phases of these elements, in the same method. Most of those were relaxed by a learned potential and then loosely by DFT, which in a few left the potential's cell as it was.", "The formation energy leaves out zero-point energy, which matters with so much hydrogen, and in our tests those of compounds rich in N–H bonds lay 0.06 to 0.19 eV per atom below their measured enthalpies.", "The cohesive energy is relative to free atoms, and not to free molecules.", "An organic compound can lie far above the hull and still keep, since its bonds change only over high barriers.", "The groups are judged by their atoms' distances, and leave out bonds to metals.", "A label such as C1 counts that element's sites, in the structure's order.", "The formation energy is relative to graphite, H₂ molecules, N₂ molecules and orthorhombic S₈.", "Our list of phases has no other structure of this formula, so none was compared."], "caution": "Some of these results are doubtful; see the notes after them.", "structure": {"cell": {"a": 9.641, "b": 7.222, "c": 17.395, "beta": 105.54}, "sites": [["C", "4e", 0, 0.1846, 0.25], ["C", "4e", 0, 0.7179, 0.25], ["C", "8f", 0.026, 0.4373, 0.4714], ["C", "8f", 0.1202, 0.0491, 0.8405], ["C", "8f", 0.1365, 0.0506, 0.7067], ["H", "8f", 0.0058, 0.3698, 0.6996], ["H", "8f", 0.0334, 0.2063, 0.098], ["H", "8f", 0.0959, 0.2718, 0.2678], ["H", "8f", 0.1146, 0.1358, 0.8911], ["H", "8f", 0.1457, 0.275, 0.0356], ["H", "8f", 0.1418, 0.138, 0.6562], ["H", "8f", 0.2155, 0.0394, 0.3583], ["H", "8f", 0.2317, 0.0382, 0.2228], ["N", "8f", 0.0085, 0.0699, 0.1814], ["N", "8f", 0.0555, 0.2924, 0.0547], ["N", "8f", 0.1312, 0.1686, 0.7743], ["S", "8f", 0.1767, 0.4838, 0.4447]], "relaxed_in": "r²SCAN+rVV10", "before_relaxation": {"source": "a measured one from the Crystallography Open Database", "space_group": "C2/c", "cell": {"a": 9.778, "b": 7.325, "c": 17.666, "beta": 104.48}, "sites": [["C", "4e", 0, 0.1876, 0.25], ["C", "4e", 0, 0.7266, 0.25], ["C", "8f", 0.0259, 0.4397, 0.4708], ["C", "8f", 0.1186, 0.0433, 0.838], ["C", "8f", 0.1344, 0.0445, 0.7057], ["H", "8f", 0.0061, 0.3494, 0.7067], ["H", "8f", 0.0342, 0.228, 0.0888], ["H", "8f", 0.081, 0.2658, 0.2652], ["H", "8f", 0.115, 0.1201, 0.8836], ["H", "8f", 0.13, 0.278, 0.0398], ["H", "8f", 0.141, 0.1221, 0.6609], ["H", "8f", 0.2041, 0.0342, 0.3531], ["H", "8f", 0.2202, 0.0325, 0.2197], ["N", "8f", 0.0081, 0.075, 0.182], ["N", "8f", 0.055, 0.2994, 0.0555], ["N", "8f", 0.1296, 0.1619, 0.7725], ["S", "8f", 0.1751, 0.4886, 0.4447]]}}, "values": {"formation_energy_eV_per_atom": -0.078, "energy_above_hull_meV_per_atom": 187, "cohesive_energy_eV_per_atom": 4.26, "band_gap_eV": 1.74, "gap_is_direct": false, "least_direct_gap_eV": 1.91, "density_g_per_cm3": 1.48, "volume_Å3_per_atom": 9.12, "magnetic_order": "none", "covalent_groups_of_non_metals_per_formula_unit": {"C6H12N4": 1, "C2H4N2S2": 1}, "dimensions_of_bonding": 0, "is_polar": false, "nearest_neighbours_Å": {"H–N": 1.02, "C–H": 1.09, "C–N": 1.31, "C–S": 1.67}, "neighbours": {"C1, C2, C4 and C5": "2 H at 1.09 Å (109 to 110° apart) and 2 N at 1.46 to 1.48 Å (N–C–N 112°)", "C3": "1 N at 1.31 Å, 1 C at 1.53 Å and 1 S at 1.67 Å", "H1, H3, H4, H6, H7 and H8": "1 C at 1.09 Å", "H2": "1 N at 1.04 Å, facing 1 N at 1.82 Å (N–H···N 174°)", "H5": "1 N at 1.02 Å, facing 1 S at 2.42 Å (N–H···S 113°)", "N1 and N3": "3 C at 1.46 to 1.48 Å", "N2": "2 H at 1.02 and 1.04 Å (121° apart) and 1 C at 1.31 Å", "S": "1 C at 1.67 Å"}, "lowest_mixture_of_other_formulas": [{"formula": "(NH4)2S", "space_group": "Fm-3m", "share_of_atoms": 0.544, "formation_energy_eV_per_atom": -0.377, "structure_is_from": "OQMD"}, {"formula": "C3H6N6", "space_group": "P2_1/c", "share_of_atoms": 0.208, "formation_energy_eV_per_atom": -0.23}, {"formula": "C", "share_of_atoms": 0.208}, {"formula": "(NH4)2S5", "space_group": "P2_1/c", "share_of_atoms": 0.039, "formation_energy_eV_per_atom": -0.3, "structure_is_from": "the Materials Project"}], "energy_above_that_mixture_meV_per_atom": 187}, "measured": ["Measured at 130 K: a = 9.778 Å, b = 7.325 Å, c = 17.666 Å and β = 104.48° (Piotrkowska et al., CrystEngComm, 2008; COD 7202171). The relaxed volume is 4.8% smaller. In the measured cell, the relaxed fractional coordinates put every atom but H within 0.07 Å of its measured place, and every H within 0.23 Å. A measured place of H is often rough, above all where it was found with X-rays, which hardly see H and put it too near the atom that it is bonded to."], "notes_on_the_results": {"notes": ["DFT reaches this structure both by itself and after a learned potential has taken the relaxation's first steps. No distortion of lower symmetry was looked for, except any that an order of spins or orbitals brings, so the crystal may be unstable against one.", "The strongest bonds, judged by their lengths, form separate C₆H₁₂N₄ and C₂H₄N₂S₂ groups, and the shortest contact between those is H–N at 1.82 Å. Between atoms other than H it is N–N at 2.86 Å.", "No moments survive from a start with parallel spins.", "The band gap is indirect, from the zone-boundary point k = (1, 0, 0) to the zone-boundary point k = (0.5, 0.5, 0). The least direct gap lies at the zone-boundary point k = (0.5, 0.5, 0). Here k is in the reciprocal axes of the conventional cell.", "In our tests on crystals of molecules, so narrow a gap in r²SCAN+rVV10 was typically 25 to 40% narrower than HSE06's, which may itself be too narrow."]}, "run_times": {"relaxation_and_ground_state": ["The learned potential PET-MAD, first guess at the structure, which DFT may not use (64 atoms): 35 s on 4 vCPUs (Intel Xeon).", "r²SCAN+rVV10 single point, 2 runs (64 atoms, 15 k-points, spin-polarised): 11 to 15 s each on 16 vCPUs (Intel Xeon).", "r²SCAN+rVV10 relaxation, 4 runs (64 atoms): from 13 s (15 k-points, 4 steps) to 44 s (15 k-points, 12 steps) on 16 vCPUs (Intel Xeon), summing to 1.8 min.", "r²SCAN+rVV10 single point with band energies, 3 runs (64 atoms, 15 k-points): from 14 s (bands at 36 k-points) to 25 s (bands at 45 k-points) on 16 vCPUs (Intel Xeon), summing to 56 s.", "Together these used 52 vCPU-minutes."]}}